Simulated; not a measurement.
{"formula": "CsK2Sb2Br9", "space_group": "P-3m1", "property": "Mössbauer parameters", "of": {"nucleus": "121Sb"}, "method": {"name": "r²SCAN+rVV10", "program": "dft", "known_error": "In our tests its isomer shifts missed 16 measured ones by 0.5 mm/s on average, and its quadrupole couplings missed 83 measured ones of various elements, three of them Sb's, by 10% in the median."}, "notes": ["The parameters are for atoms at rest. Velocities are for the γ ray of 37.13 keV. The coupling is eQVzz, for the ground level's tabulated quadrupole moment Q of −543 mb (Stone, IAEA, INDC(NDS)-0833, 2021).", "The isomer shift is against InSb, from the density at the nucleus by a straight line that is fitted to the measured shifts of 16 sites. In our tests that line put InSb itself at +0.47 mm/s, and not at zero. How well it ranks similar crystals hasn't been tested.", "Spin–orbit coupling is left out, which can move the gradients at and beside Sb. In our tests it moved some heavy elements' by next to nothing, and Bi's in Bi₂Se₃ by over half.", "The remaining notes are on the crystal's structure and ground state.", "The gap of a halide in r²SCAN+rVV10 is typically 25 to 35% too narrow, by our tests.", "With spin–orbit coupling a gap in r²SCAN+rVV10 is usually too narrow, so it needn't be nearer the real one than the gap without."], "values": {"sites": {"Sb": {"isomer_shift_mm_per_s": -8.69, "quadrupole_coupling_mm_per_s": 1.71, "Vzz_1e21_V_per_m2": -3.9, "asymmetry": 0, "Vzz_axis": "along c"}}}, "structure": {"cell": {"a": 7.762, "c": 9.549}, "sites": [["Cs", "1a", 0, 0, 0], ["K", "2d", "1/3", "2/3", 0.3452], ["Sb", "2d", "1/3", "2/3", 0.8076], ["Br", "3e", 0.5, 0, 0], ["Br", "6i", 0.1675, 0.8325, 0.655]], "relaxed_in": "r²SCAN+rVV10", "starting_structure": "a calculated one, made by putting other elements into a structure from the Materials Project or the Crystallography Open Database and relaxing it with the learned potential PET-OMat"}, "ground_state": {"method": "r²SCAN+rVV10", "program": "dft", "energy_above_hull_meV_per_atom": 32, "magnetic_order": "none"}, "notes_on_the_results": {"notes": ["By Löwdin's projections, Sb's valence shell holds 1.93 s and 2.19 p electrons, of which the p orbital along the axis of Vzz holds 0.76 electrons, and the two across it 0.72 each on average. These counts move charge from anions to cations, so they compare only between sites with like neighbours, and to about 0.03 electron. In our tests an imbalance of under 0.2 electron followed the gradient poorly. In a few test crystals an s electron was worth about −19 mm/s of shift, and a p electron +1."]}, "run_times": {"this_property": ["r²SCAN+rVV10 single point with electric field gradients (14 atoms, 100 k-points): 29 s on 4 vCPUs (Intel Xeon).", "r²SCAN+rVV10 single point (14 atoms, 100 k-points): 51 s on 4 vCPUs (Intel Xeon).", "Together these used 5.3 vCPU-minutes."]}}